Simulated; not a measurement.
{"what": "Decomposition of MoHCp(CO)3 in the gas", "formula": "MoC8H6O3", "abbreviations": {"Cp": "cyclopentadienyl, C5H5"}, "about": "The first step by which one uncharged molecule falls into two, in the gas, which competes with atomic layer deposition. Routes of several steps, chains of radicals, reactions between molecules and those on surfaces weren't searched, and any of them can be far faster. The molecule is a precursor, a co-reactant or a possible by-product of a cycle that deposits a conductor, and may never have been made. Formulas show which atoms are joined, and no multiple bonds.", "method": {"program": "Our DFT code, in Gaussian basis sets, with all electrons and scalar relativity (X2C), but for the values that are marked as in plane waves.", "search": "The learned potential OrbMol-v2 searched each species' shapes, conformers and spins. It also ranked the breaking of every bond outside a ring, and the usual eliminations, in which an atom or group moves through a ring of up to six to another that then leaves. It sought the saddles of up to six with low products. DFT followed the loss of each ligand from a metal, and what the potential found likeliest of the rest. Retro-ene steps, those that break two bonds of a ring, and most within one alkyl group weren't searched.", "structures": "The lowest few forms of each low spin, and the saddles, were relaxed in PBE0-D3(BJ), which also gave the harmonic vibrations. That used x2c-TZVPPall on C and H, and the energies' basis on other atoms.", "energies": "Single points on those structures, each with a search for lower electronic states, in x2c-TZVPPall (quadruple zeta from K on) with added diffuse functions, and with no counterpoise correction. Open shells are unrestricted, and so is a singlet where that lowers it. Each species has the spin that is lowest in ωB97M-V, which is the main method, and a saddle has the molecule's. ωB97M(2) is a double hybrid, which can fail badly for a partly filled d shell.", "CCSD(T)": "On restricted Hartree–Fock orbitals, in x2c-TZVPPall, plus MP2's change on going to x2c-QZVPPall with added diffuse functions. Hf to Hg instead have cc-pwCVTZ-PP and cc-pwCVQZ-PP, with core potentials. The valence is correlated, with any shells just under it. It isn't extrapolated to a complete basis.", "ωB97M-V in PySCF": "A repeat in a second code, PySCF, on the same structures, in def2-TZVPPD, which has core potentials beyond Kr and otherwise no relativity.", "plane_waves": "Four functionals that are used on metals' surfaces are shown for comparison, and enter no rate. They are PAW single points on the same structures and spins, with 10 Å or more between periodic images, and cutoffs centred on 510 or 570 eV. RPBE has no dispersion, and optB88-vdW is close kin to rev-vdW-DF2, so their agreement shows little.", "thermal_terms": "An ideal gas of rigid rotors with unscaled harmonic vibrations, in one conformer. The entropy of modes under about 100 cm⁻¹ is damped by Grimme's formula. All the methods share these terms, and the spin–orbit shift.", "charges_and_bond_orders": "Intrinsic charges come from our DFT code's own form of intrinsic atomic orbitals, and bond orders are Wiberg–Mayer indices in similar orbitals.", "rates": "A channel with a saddle has transition-state theory's rate, with no tunnelling. One without is a rough ceiling, as no path was calculated: the equilibrium constant, times the rate at which its products would rejoin at every collision of hard spheres 5 Å across. That ceiling and kT/h cap every channel. A barrier to rejoining, a change of spin or the need to line up can make the real rate lower by powers of ten. Each is then slowed to 100 Pa of N2 by Lindemann and Hinshelwood's formula, with strong collisions and harmonic states. They're forward rates alone, and an error of 10 kJ/mol changes one 8-fold at 300 °C. The shared entropies' error can be tenfold too, and isn't in the spread."}, "check_against_measurements": "On 25 measured binding enthalpies of neutral ligands (mostly CO on transition metals, and amines and ethers on group 13), ωB97M-V is off by a mean of 13 kJ/mol (12%), and misses the marks that were set beforehand. On 30 measured transition metals' bond enthalpies (nearly all to F, Cl or methyl, and none of them to Zr or Hf), ωB97M-V is off by a mean of 18 kJ/mol (4.8%), and passes the marks that were set beforehand. Against 5 measured rates of silanes' and aluminium alkyls' eliminations at high pressure, the rates were off by a mean factor of 18.1 in ωB97M-V, 19.8 in PBE0-D3(BJ) and 86.0 in r²SCAN-D4. As free-energy barriers, in ωB97M-V, 8 differences between them of over 0.2 eV (0.68 on average) were 29% off, and 100% had the right sign. So ωB97M-V missed our pass mark (tenfold, with differences under 50% off and 85% right in sign). No transition metal's rate was checked, nor the slowing at low pressure.", "searched": {"starts_of_the_molecule": 42, "channels_ranked_by_the_learned_potential": 9, "saddles_sought": 0, "saddles_that_it_found": 0}, "doubts": ["Some of these results are doubtful; see the notes after them."], "channels": [{"reaction": "MoHCp(CO)3 → MoHCp(CO)2 + CO", "how": "a ligand leaves the metal", "products_less_the_molecule": {"enthalpy_at_298_K_kJ_per_mol": {"ωB97M-V": 201.5, "PBE0-D3(BJ)": 231.5, "r²SCAN-D4": 235.9, "ωB97M(2)": 216.4, "CCSD(T)": 209.5, "ωB97M-V in PySCF": 204.5}, "agreement": "They agree on its sign, and span 34 kJ/mol, or 17% of ωB97M-V's.", "the_same_in_plane_waves": {"rev-vdW-DF2": 230.0, "r²SCAN+rVV10": 237.5, "optB88-vdW": 224.5, "RPBE": 198.6}, "spin–orbit_shift_within_those_kJ_per_mol (self-consistent two-component PBE0's)": -0.3, "PBE0-D3(BJ)_entropy_at_298_K_and_1_bar_J_per_mol_K": 153}, "ceiling_on_the_forward_rate_at_300_°C": {"log10_per_s_in_100_Pa_of_N2": {"ωB97M-V": -0.5, "PBE0-D3(BJ)": -3.2, "r²SCAN-D4": -3.6, "ωB97M(2)": -1.8, "CCSD(T)": -1.2}, "in_ωB97M-V": {"at_high_pressure": {"log10_per_s": -0.5, "Arrhenius_energy_kJ_per_mol": 200, "log10_of_the_prefactor_per_s": 17.7}, "log10_of_the_share_of_10_Pa_of_this_reactant_that_this_step_alone_would_split_at_equilibrium": -3.2}}}, {"reaction": "MoHCp(CO)3 → MoCp(CO)3 + H", "how": "a ligand leaves the metal", "products_less_the_molecule": {"enthalpy_at_298_K_kJ_per_mol": {"ωB97M-V": 281.1, "PBE0-D3(BJ)": 274.8, "r²SCAN-D4": 275.7, "ωB97M(2)": 286.6, "CCSD(T)": 286.7, "ωB97M-V in PySCF": 282.1}, "agreement": "They agree on its sign, and span 12 kJ/mol, or 4% of ωB97M-V's.", "the_same_in_plane_waves": {"rev-vdW-DF2": 286.2, "r²SCAN+rVV10": 275.8, "optB88-vdW": 279.7, "RPBE": 258.3}, "spin–orbit_shift_within_those_kJ_per_mol (self-consistent two-component PBE0's)": -0.1, "PBE0-D3(BJ)_entropy_at_298_K_and_1_bar_J_per_mol_K": 108}, "ceiling_on_the_forward_rate_at_300_°C": {"log10_per_s_in_100_Pa_of_N2": {"ωB97M-V": -9.4, "PBE0-D3(BJ)": -8.8, "r²SCAN-D4": -8.9, "ωB97M(2)": -9.9, "CCSD(T)": -9.9}, "in_ωB97M-V": {"at_high_pressure": {"log10_per_s": -9.4, "Arrhenius_energy_kJ_per_mol": 280, "log10_of_the_prefactor_per_s": 16.2}, "log10_of_the_share_of_10_Pa_of_this_reactant_that_this_step_alone_would_split_at_equilibrium": -8.0}}}, {"reaction": "MoHCp(CO)3 → MoH(CO)3 + Cp", "how": "a ligand leaves the metal", "products_less_the_molecule": {"enthalpy_at_298_K_kJ_per_mol": {"ωB97M-V": 495.3, "PBE0-D3(BJ)": 483.9, "r²SCAN-D4": 465.3, "ωB97M(2)": 532.9, "CCSD(T)": 516.3, "ωB97M-V in PySCF": 499.0}, "agreement": "They agree on its sign, and span 68 kJ/mol, or 14% of ωB97M-V's.", "the_same_in_plane_waves": {"rev-vdW-DF2": 471.1, "r²SCAN+rVV10": 472.8, "optB88-vdW": 458.6, "RPBE": 402.2}, "spin–orbit_shift_within_those_kJ_per_mol (self-consistent two-component PBE0's)": -0.3, "PBE0-D3(BJ)_entropy_at_298_K_and_1_bar_J_per_mol_K": 210}, "ceiling_on_the_forward_rate_at_300_°C": {"log10_per_s_in_100_Pa_of_N2": {"ωB97M-V": -24.3, "PBE0-D3(BJ)": -23.3, "r²SCAN-D4": -21.6, "ωB97M(2)": -27.8, "CCSD(T)": -26.2}, "in_ωB97M-V": {"at_high_pressure": {"log10_per_s": -24.3, "Arrhenius_energy_kJ_per_mol": 495, "log10_of_the_prefactor_per_s": 20.7}, "log10_of_the_share_of_10_Pa_of_this_reactant_that_this_step_alone_would_split_at_equilibrium": -15.0}}}], "these_channels_together": {"conditions": "10 Pa of the vapour in 100 Pa of N2. In ωB97M-V at 300 °C the fastest is MoHCp(CO)3 → MoHCp(CO)2 + CO, which has only a ceiling. It's for single molecules, with no oligomer counted.", "fastest_of_them_at_300_°C": "the same in every method", "log10_of_the_ceiling_on_the_forward_rate_per_s": {"100 °C": {"ωB97M-V": -10.3, "PBE0-D3(BJ)": -14.5, "r²SCAN-D4": -15.1, "ωB97M(2)": -12.3, "CCSD(T)": -11.4}, "200 °C": {"ωB97M-V": -4.3, "PBE0-D3(BJ)": -7.6, "r²SCAN-D4": -8.1, "ωB97M(2)": -6.0, "CCSD(T)": -5.2}, "300 °C": {"ωB97M-V": -0.5, "PBE0-D3(BJ)": -3.2, "r²SCAN-D4": -3.6, "ωB97M(2)": -1.8, "CCSD(T)": -1.2}, "400 °C": {"ωB97M-V": 2.2, "PBE0-D3(BJ)": -0.1, "r²SCAN-D4": -0.4, "ωB97M(2)": 1.1, "CCSD(T)": 1.6}}, "spread_across_methods_in_powers_of_ten": {"100 °C": 4.8, "200 °C": 3.8, "300 °C": 3.1, "400 °C": 2.7}, "°C_at_which_the_ceiling_on_the_forward_rate_reaches_0.01_per_s": {"ωB97M-V": 255, "PBE0-D3(BJ)": 335, "r²SCAN-D4": 345, "ωB97M(2)": 295, "CCSD(T)": 275}, "°C_at_which_MoHCp(CO)3 → MoHCp(CO)2 + CO_alone_would_split_1%_of_10_Pa_of_its_reactant_at_equilibrium": {"ωB97M-V": 380, "PBE0-D3(BJ)": 480, "r²SCAN-D4": 495, "ωB97M(2)": 430, "CCSD(T)": 410}}, "species": [{"species": "MoHCp(CO)3", "spin_in_ωB97M-V": "singlet", "spins_relaxed_in_DFT": ["singlet"], "in_PBE0-D3(BJ)": {"ligands": [{"ligand": "Cp", "count": 1, "distances_Å": {"Mo–C": [2.328, 2.336, 2.356, 2.357, 2.378]}, "summed_bond_order": 1.15, "intrinsic_charge_e": -0.25}, {"ligand": "CO", "count": 3, "distances_Å": {"Mo–C": [1.968]}, "summed_bond_order": 1.02, "intrinsic_charge_e": -0.06}, {"ligand": "H", "count": 1, "distances_Å": {"Mo–H": [1.7]}, "summed_bond_order": 0.58, "intrinsic_charge_e": -0.04}], "centre's_charge_e": {"intrinsic": 0.47, "Bader": 1.33}, "dipole_moment_D": 4.07, "highest_filled_level_eV": -6.6, "orbital_gap_eV": 5.54, "zero_point_energy_kJ_per_mol": 308.8, "entropy_at_298_K_J_per_mol_K": 457, "atoms_Å": "Mo 0.000 0.000 0.000; C -1.597 1.053 1.341; H -1.363 1.393 2.338; C -2.096 -0.228 0.988; H -2.308 -1.038 1.667; C -2.306 -0.243 -0.416; H -2.690 -1.071 -0.991; C -1.936 1.023 -0.928; H -1.978 1.325 -1.963; C -1.492 1.819 0.150; H -1.144 2.838 0.081; C 0.926 -0.310 -1.708; O 1.431 -0.508 -2.716; C 0.973 -1.130 1.276; O 1.510 -1.803 2.031; C 1.610 1.111 0.282; O 2.548 1.746 0.444; H 0.177 -1.624 -0.470"}}, {"species": "MoHCp(CO)2", "spin_in_ωB97M-V": "singlet", "spins_relaxed_in_DFT": ["singlet", "triplet"], "other_low_spins'_electronic_energies_over_it_kJ_per_mol": {"triplet": {"ωB97M-V": 10.6, "PBE0-D3(BJ)": 15.0, "r²SCAN-D4": 15.2, "ωB97M(2)": 27.7}}, "in_PBE0-D3(BJ)": {"ligands": [{"ligand": "Cp", "count": 1, "distances_Å": {"Mo–C": [2.281, 2.291, 2.295, 2.32, 2.351]}, "summed_bond_order": 1.51, "intrinsic_charge_e": -0.21}, {"ligand": "CO", "count": 2, "distances_Å": {"Mo–C": [1.964]}, "summed_bond_order": 1.13, "intrinsic_charge_e": -0.13}, {"ligand": "H", "count": 1, "distances_Å": {"Mo–H": [1.669]}, "summed_bond_order": 0.71, "intrinsic_charge_e": -0.04}], "centre's_charge_e": {"intrinsic": 0.51, "Bader": 1.22}, "atoms_Å": "Mo 0.000 0.000 0.000; C 1.039 0.364 -2.009; H 0.597 0.965 -2.786; C 1.950 0.821 -1.024; H 2.288 1.837 -0.897; C 2.293 -0.279 -0.217; H 2.956 -0.246 0.635; C 1.631 -1.444 -0.724; H 1.739 -2.452 -0.356; C 0.860 -1.039 -1.840; H 0.253 -1.677 -2.462; C -1.671 -1.032 0.012; O -2.628 -1.657 -0.104; C -0.595 1.727 0.748; O -0.896 2.783 1.083; H -1.100 0.718 -1.029"}}, {"species": "CO", "spin_in_ωB97M-V": "singlet", "in_PBE0-D3(BJ)": {"bond_lengths_Å": {"C–O": [1.12]}, "atoms_Å": "C 0.000 0.000 0.000; O -1.112 0.001 -0.160"}}, {"species": "MoCp(CO)3", "spin_in_ωB97M-V": "doublet", "spins_relaxed_in_DFT": ["doublet"], "in_PBE0-D3(BJ)": {"ligands": [{"ligand": "Cp", "count": 1, "distances_Å": {"Mo–C": [2.324, 2.326, 2.353, 2.358, 2.381]}, "summed_bond_order": 1.23, "intrinsic_charge_e": -0.27}, {"ligand": "CO", "count": 2, "distances_Å": {"Mo–C": [1.985]}, "summed_bond_order": 1.05, "intrinsic_charge_e": -0.09}, {"ligand": "CO", "count": 1, "distances_Å": {"Mo–C": [1.958]}, "summed_bond_order": 1.09, "intrinsic_charge_e": -0.08}], "centre's_charge_e": {"intrinsic": 0.54, "Bader": 1.29}, "atoms_Å": "Mo 0.000 0.000 0.000; C 0.947 -1.963 -0.889; H 0.344 -2.722 -1.362; C 1.263 -1.889 0.489; H 0.955 -2.589 1.249; C 2.093 -0.748 0.687; H 2.522 -0.430 1.623; C 2.285 -0.127 -0.570; H 2.874 0.757 -0.757; C 1.585 -0.881 -1.543; H 1.535 -0.660 -2.599; C -1.904 -0.462 -0.319; O -2.995 -0.771 -0.480; C -0.156 1.980 0.023; O -0.206 3.123 0.062; C -0.642 0.199 1.839; O -1.004 0.304 2.922"}}, {"species": "H", "spin_in_ωB97M-V": "doublet"}, {"species": "MoH(CO)3", "spin_in_ωB97M-V": "doublet", "spins_relaxed_in_DFT": ["doublet", "quartet", "sextet"], "in_PBE0-D3(BJ)": {"ligands": [{"ligand": "CO", "count": 2, "distances_Å": {"Mo–C": [1.951]}, "summed_bond_order": 1.17, "intrinsic_charge_e": -0.08}, {"ligand": "CO", "count": 1, "distances_Å": {"Mo–C": [1.908]}, "summed_bond_order": 1.22, "intrinsic_charge_e": 0.0}, {"ligand": "H", "count": 1, "distances_Å": {"Mo–H": [1.764]}, "summed_bond_order": 0.66, "intrinsic_charge_e": -0.28}], "centre's_charge_e": {"intrinsic": 0.44, "Bader": 1.24}, "atoms_Å": "Mo 0.000 0.000 0.000; C 0.521 -1.452 1.194; O 0.731 -2.324 1.910; C 0.895 -0.807 -1.534; O 1.332 -1.286 -2.481; C -1.392 -1.215 -0.478; O -2.213 -1.960 -0.767; H -1.484 0.954 0.021"}}, {"species": "Cp", "spin_in_ωB97M-V": "doublet", "in_PBE0-D3(BJ)": {"bond_lengths_Å": {"C–H": [1.08], "C–C": [1.36, 1.37, 1.42, 1.44, 1.47]}, "atoms_Å": "C 0.000 0.000 0.000; H 0.212 0.166 -1.048; C 0.111 0.969 1.029; H 0.420 1.994 0.902; C -0.247 0.355 2.200; H -0.275 0.806 3.182; C -0.596 -1.044 1.906; H -0.916 -1.769 2.640; C -0.442 -1.245 0.572; H -0.614 -2.160 0.027"}}], "relaxed_again_in_plane_waves": {"method": "From the same search, relaxed in rev-vdW-DF2 with the spin held, and with vibrations by finite differences. Its entropy is harmonic, at 1 bar, with softer modes raised to 50 cm⁻¹.", "species": [{"species": "MoHCp(CO)3", "in_rev-vdW-DF2": {"spin": "singlet", "entropy_at_298_K_J_per_mol_K": 462, "wavenumbers_cm⁻¹_(imaginary_as_negative)": "-11 79 81 86 94 104 319 323 341 393 417 451 457 460 493 520 567 579 601 606 615 657 789 803 813 823 827 882 896 997 1001 1049 1052 1108 1248 1346 1356 1416 1420 1821 1941 1943 2014 3140 3143 3153 3156 3164"}}]}, "notes_on_the_results": {"doubts": ["The energy of MoHCp(CO)3 → MoH(CO)3 + Cp by ωB97M(2) lies 38 kJ/mol outside the other functionals' 484 to 514 (all electronic). Either side may be wrong.", "In ωB97M-V the triplet of MoHCp(CO)2 is only 11 kJ/mol higher, which is too little to be sure of its spin."]}, "run_times": ["search over shapes, conformers and spins, with the learned potential OrbMol-v2, 6 runs (2 to 18 atoms): 9 to 247 s each on 4 vCPUs (AMD EPYC, Intel Xeon).", "rev-vdW-DF2 relaxations and vibrations in plane waves, in our DFT code (18 atoms): 1,410 s on 8 vCPUs (AMD EPYC).", "single points in four functionals in plane waves, in our DFT code, 8 runs (1 to 18 atoms): 57 to 308 s each on 8 vCPUs (AMD EPYC).", "PBE0-D3(BJ) relaxations and vibrations, in our DFT code, 3 runs (16 to 18 atoms): 367 to 1,146 s each on 8 vCPUs (AMD EPYC).", "single points in four functionals, with PBE0's charges and bond orders, in our DFT code, 4 runs (16 to 18 atoms): 181 to 488 s each on 8 vCPUs (AMD EPYC).", "survey of the ways to fall apart, with the learned potential OrbMol-v2 (18 atoms): 92 s on 4 vCPUs (AMD EPYC).", "PBE0 single points without and with spin–orbit coupling, in our DFT code, 3 runs (16 to 18 atoms): 16 to 115 s each on 8 vCPUs (AMD EPYC).", "CCSD(T) in a triple-zeta basis, and MP2 in a quadruple-zeta one, in our DFT code, 2 runs (17 to 18 atoms): 29 to 96 s each on one H200.", "CCSD(T) in a triple-zeta basis, and MP2 in a quadruple-zeta one, in our DFT code, 2 runs (8 to 16 atoms): 444 to 562 s each on 16 vCPUs (AMD EPYC).", "PBE0-D3(BJ) relaxations and vibrations, in our DFT code, 4 runs (1 to 10 atoms): 3 to 4,216 s each on 4 vCPUs (AMD EPYC).", "single points in four functionals, with PBE0's charges and bond orders, in our DFT code, 4 runs (1 to 10 atoms): 4 to 125 s each on 4 vCPUs (AMD EPYC).", "PBE0 single points without and with spin–orbit coupling, in our DFT code, 4 runs (1 to 10 atoms): 4 to 70 s each on 4 vCPUs (AMD EPYC).", "CCSD(T) in a triple-zeta basis, and MP2 in a quadruple-zeta one, in our DFT code, 2 runs (1 to 2 atoms): 2 to 4 s each on 4 vCPUs (AMD EPYC).", "CCSD(T) in a triple-zeta basis, and MP2 in a quadruple-zeta one, in our DFT code (10 atoms): 84 s on 8 vCPUs (AMD EPYC)."]}